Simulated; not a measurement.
{"formula": "GaSnS3", "space_group": "P2_1", "property": "orbital make-up of the electronic states", "method": {"name": "r²SCAN+rVV10, with Löwdin's projections of the states", "program": "our DFT code", "known_error": "In our tests on 61 crystals, our DFT code and VASP agreed within 0.05 eV on a centre and 1 point on a share nine times in ten, but another choice of orbitals often changes a share by 10 to 60% of itself, and typically moves a centre by 0.1 eV, or by 0.3 for an early metal's d and 0.7 for a metal's p."}, "notes": ["Our DFT code projects the states on free atoms' orbitals, made orthogonal by Löwdin's method, and our own script averages over energy, so counts and shares are approximate.", "A shell's centre is the mean energy of the middle 80% of its filled states, over all its element's atoms, and its marks are the means around their 10% and 90% points. Its count includes its share of the bonds, so a formally empty shell has one too.", "Energies are from the Fermi level, and states are counted down to −17 eV. A shell may have gaps between its marks, so its centre is a mean and needn't be a level. Weight in a distant band can pull a mark far out, and the centre too.", "Densities of states are of both spins, and are converged to about 5%, except beside narrow peaks and in dips. Those at the Fermi level are averaged over about 0.1 eV, so beside a steep edge they take in its tail.", "The rest of the states lies in shells that aren't named, such as most elements' outer s, or in no orbital, as between the atoms.", "These states are calculated without spin–orbit coupling, which would split Sn 5p."], "structure": {"cell": {"a": 3.724, "b": 6.299, "c": 9.87, "beta": 97.49}, "sites": [["Ga", "2a", 0.0755, 0, 0.2341], ["Sn", "2a", 0.3955, 0.9446, 0.6663], ["S", "2a", 0.0653, 0.648, 0.1963], ["S", "2a", 0.127, 0.1717, 0.4437], ["S", "2a", 0.4613, 0.6511, 0.8678]], "relaxed_in": "r²SCAN+rVV10", "starting_structure": "a calculated one from the Alexandria database"}, "values": {"filled_shells": {"Ga 4s": {"electrons_per_atom": 1.0, "centre_eV": -8.71, "lower_mark_eV": -14.7, "upper_mark_eV": -5.5}, "Ga 4p": {"electrons_per_atom": 1.7, "centre_eV": null, "lower_mark_eV": null, "upper_mark_eV": -3.0}, "Sn 5s": {"electrons_per_atom": 1.5, "centre_eV": -6.63, "lower_mark_eV": -11.8, "upper_mark_eV": -0.4}, "Sn 5p": {"electrons_per_atom": 1.8, "centre_eV": null, "lower_mark_eV": null, "upper_mark_eV": -2.7}, "S 3p": {"electrons_per_atom": 4.5, "centre_eV": -3.69, "lower_mark_eV": -6.9, "upper_mark_eV": -1.9}}, "states_at_the_fermi_level_per_eV_per_atom": 0.2, "mean_states_per_eV_per_atom_in_ranges_from_the_fermi_level": {"−1.5 to 0 eV": 0.13, "−0.3 to 0 eV": 0.24, "0 to 0.3 eV": 0.21, "0 to 1.5 eV": 0.13}, "shares_at_the_fermi_level_percent": {"S 3p": 54, "Sn 5s": 32, "Sn 5p": 5, "Ga 4p": 3, "the rest": 6}, "states_at_the_fermi_level_per_eV_per_atom_of_its_element": {"Ga 4s": 0.004, "Ga 4p": 0.026, "Sn 5s": 0.31, "Sn 5p": 0.051, "S 3p": 0.18}}, "ground_state": {"method": "r²SCAN+rVV10", "program": "our DFT code", "energy_above_hull_meV_per_atom": 95, "magnetic_order": "none"}, "notes_on_the_results": {"notes": ["Part of Ga 4p lies far down, among the s bands, which pull its lower mark down to −14.1 eV, and can pull its centre too, which comes out at −7.41 eV, so neither is given as a value.", "Part of Sn 5p lies far down, among the s bands, which pull its lower mark down to −14.0 eV, and can pull its centre too, which comes out at −6.16 eV, so neither is given as a value.", "Within 1.5 eV of the Fermi level the density of states, per eV and atom and averaged over about 0.1 eV, is highest (0.33) at +0.50 eV. It stays above half of that from −0.72 to +0.78 eV. Unaveraged, it is under 0.002, as in a gap or a very light band, from about +0.83 to +1.68 eV."]}, "run_times": {"this_property": ["Our DFT code, r²SCAN+rVV10 single point with density of states (10 atoms, 240 k-points, 1,386-point k-mesh for the density of states): 55 s on 16 vCPUs (AMD EPYC)."]}}